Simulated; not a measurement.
{"material": "amorphous La₀.₉Hf₀.₁O₀.₉₄N₀.₄ on Ge", "family": "amorphous insulators on silicon, germanium and other cubic channels", "design": {"channel": "Ge", "host": "La", "guest": "Hf", "share": 0.1, "nitrogen": 0.3}, "what": "one periodic stack of amorphous La₀.₉Hf₀.₁O₀.₉₄N₀.₄ and Ge(001), with two interfaces", "formula": "Hf5La44Ge88N24O56", "method": "A stack is periodic, with two abrupt interfaces on Ge(001), and has no native oxide, interlayer, hydrogen or fixed charge. The insulator has just enough extra anions to take the electrons of the faces' cut bonds. The insulator was melted and quenched between the faces by the learned potential PET-MAD, with every mass set to 25 u, under restraints that keep the channel whole, its back bonds free of anions, the anions apart and the film unpolarised. Then r²SCAN relaxed it for up to about eight steps at one k-point, with the channel's inner planes held, and lined up the two sides by the potentials at their atoms. The insulator's edges are medians over 6 cells of the glass alone, which PET-MAD quenched and r²SCAN relaxed. They are from PBE0 with 1/ε∞ of exact exchange, in one snapshot of PET-MAD's zero-point and 300 K vibrations. The channel's edges are HSE06's at r²SCAN's lattice, with the valence edge raised as spin–orbit coupling raises r²SCAN's. The code is our DFT code, but for the channel's lattice and spin–orbit shift and the glass's ε∞, which are VASP's.", "check_against_measurements": {"summary": "This method failed its check, against internal photoemission from one group on 12 channels and photoemission from seven groups on silicon. Between channels, a change in the insulator's conduction edge over the channel's valence edge was 0.68 eV off (root mean square), where 0.5 was allowed and predicting no change gives 0.70. A change of insulator was 0.69 eV off for electrons, against 0.64, and 0.87 for holes, against 0.92. Without silica, both were about twice as far off as predicting no change. Against internal photoemission, the conduction edges of insulators other than silica lay 0.5 eV too low on silicon, on average, and 0.5 eV too high on germanium. Barriers for holes were 0.7 eV too high on average, and Al₂O₃'s and HfO₂'s on silicon 0.9 to 2.3 eV too high. Nine of the alloy channels weren't compared, SiGe among them. The channel's gap, which the barrier for electrons subtracts, is unchecked, as are the density, the permittivity and the bonds.", "properties": {}}, "caveats": ["The potential feels no long-range field, and it sets where the ions near the interface end up, and so the interface's dipole. Melting eight pairs again in r²SCAN moved their mean barriers by up to 0.7 eV, and the standard errors leave that out.", "A stack has a gap if r²SCAN gives it over 0.3 eV at its one k-point. The others are averaged in, and the mean is unsound if they are the majority.", "By our own rule, a cell is partly crystallised if its cations' strongest Bragg peak is over half a perfect crystal's. Glassy ones have 0.15 to 0.4 of it, and some lie between.", "The hybrid's gaps of these glasses can miss those of real films by about 2 eV either way. Silica's is 9.9 eV against a measured 8.9 (Afanas'ev and Stesmans, 2000)."], "against_photoemission": "This very pair wasn't compared. In the check's Hf₂La₂O₇ on Ge, the insulator's conduction edge over the channel's valence edge is 0.71 eV above one group's measured value, and the barrier for holes is 0.65 eV below what follows from that group's gap of the insulator. Nitrogen moves the valence edge, and this design may miss by another amount.", "this_stack": {"electron_barrier_ev": null, "hole_barrier_ev": null, "r2scan_gap_at_one_k_point_ev": 0.046}, "mean_of_all_stacks": {"electron_barrier_ev": null, "hole_barrier_ev": null, "percent_with_a_gap": 40.0}, "partly_crystallised": false, "strongest_bragg_peak_of_the_cations": 0.225, "mean_atom_of_the_channel_faces": {"bonds_to_insulator_anions": 1.688, "bonds_to_insulator_cations": 0.062, "bonds_along_the_face": 0.125, "share_with_under_four_bonds": 0.188}, "largest_force_left_ev_angstrom": 1.447, "quench_ps": 13.8, "structure_from_learned_potential": {"lattice_angstrom": [[11.361, 0.0, 0.0], [0.0, 11.361, 0.0], [0.0, 0.0, 34.124]], "sites_fractional": [["Ge", 0.0247, 0.0176, 0.4105], ["Ge", 0.2229, 0.2459, 0.4163], ["Ge", 0.9836, 0.4595, 0.424], ["Ge", 0.2968, 0.7704, 0.4183], ["Ge", 0.4802, 0.9896, 0.4223], ["Ge", 0.7631, 0.2564, 0.424], ["Ge", 0.5223, 0.5038, 0.4126], ["Ge", 0.7403, 0.7138, 0.4203], ["Ge", 0.1169, 0.3742, 0.3729], ["Ge", 0.3702, 0.1282, 0.3768], ["Ge", 0.1364, 0.8643, 0.3759], ["Ge", 0.3841, 0.6226, 0.3734], ["Ge", 0.64, 0.366, 0.3741], ["Ge", 0.8711, 0.1296, 0.3748], ["Ge", 0.6316, 0.8746, 0.3808], ["Ge", 0.8811, 0.6097, 0.3774], ["Ge", 0.9962, 0.2484, 0.3318], ["Ge", 0.2519, 0.999, 0.3337], ["Ge", 0.9994, 0.7451, 0.3352], ["Ge", 0.248, 0.5021, 0.3339], ["Ge", 0.5011, 0.2483, 0.3346], ["Ge", 0.7478, 0.9994, 0.335], ["Ge", 0.5061, 0.7551, 0.3343], ["Ge", 0.7533, 0.4998, 0.3328], ["Ge", 0.125, 0.125, 0.2913], ["Ge", 0.375, 0.375, 0.2913], ["Ge", 0.125, 0.625, 0.2913], ["Ge", 0.375, 0.875, 0.2913], ["Ge", 0.625, 0.125, 0.2913], ["Ge", 0.875, 0.375, 0.2913], ["Ge", 0.625, 0.625, 0.2913], ["Ge", 0.875, 0.875, 0.2913], ["Ge", 0.0, 0.0, 0.2497], ["Ge", 0.25, 0.25, 0.2497], ["Ge", 0.0, 0.5, 0.2497], ["Ge", 0.25, 0.75, 0.2497], ["Ge", 0.5, 0.0, 0.2497], ["Ge", 0.75, 0.25, 0.2497], ["Ge", 0.5, 0.5, 0.2497], ["Ge", 0.75, 0.75, 0.2497], ["Ge", 0.125, 0.375, 0.2081], ["Ge", 0.375, 0.125, 0.2081], ["Ge", 0.125, 0.875, 0.2081], ["Ge", 0.375, 0.625, 0.2081], ["Ge", 0.625, 0.375, 0.2081], ["Ge", 0.875, 0.125, 0.2081], ["Ge", 0.625, 0.875, 0.2081], ["Ge", 0.875, 0.625, 0.2081], ["Ge", 0.0, 0.25, 0.1665], ["Ge", 0.25, 0.0, 0.1665], ["Ge", 0.0, 0.75, 0.1665], ["Ge", 0.25, 0.5, 0.1665], ["Ge", 0.5, 0.25, 0.1665], ["Ge", 0.75, 0.0, 0.1665], ["Ge", 0.5, 0.75, 0.1665], ["Ge", 0.75, 0.5, 0.1665], ["Ge", 0.125, 0.125, 0.1248], ["Ge", 0.375, 0.375, 0.1248], ["Ge", 0.125, 0.625, 0.1248], ["Ge", 0.375, 0.875, 0.1248], ["Ge", 0.625, 0.125, 0.1248], ["Ge", 0.875, 0.375, 0.1248], ["Ge", 0.625, 0.625, 0.1248], ["Ge", 0.875, 0.875, 0.1248], ["Ge", 0.0048, 0.9978, 0.0843], ["Ge", 0.2562, 0.2489, 0.0828], ["Ge", 0.9991, 0.5006, 0.0797], ["Ge", 0.2522, 0.7476, 0.0812], ["Ge", 0.5, 0.9956, 0.0812], ["Ge", 0.7589, 0.248, 0.0842], ["Ge", 0.5055, 0.4937, 0.0841], ["Ge", 0.755, 0.7457, 0.0827], ["Ge", 0.1382, 0.3772, 0.04], ["Ge", 0.387, 0.1308, 0.0371], ["Ge", 0.1314, 0.8851, 0.0397], ["Ge", 0.374, 0.6077, 0.0426], ["Ge", 0.642, 0.3753, 0.0428], ["Ge", 0.8901, 0.1286, 0.043], ["Ge", 0.6261, 0.8627, 0.0415], ["Ge", 0.8787, 0.6367, 0.0348], ["Ge", 0.0633, 0.2067, 0.003], ["Ge", 0.2228, 0.0429, 0.9981], ["Ge", 0.9729, 0.811, 0.9957], ["Ge", 0.3173, 0.4352, 0.0016], ["Ge", 0.5617, 0.2197, 0.9988], ["Ge", 0.7553, 0.0008, 0.0072], ["Ge", 0.519, 0.7073, 0.0017], ["Ge", 0.7299, 0.5207, 0.9953], ["La", 0.8266, 0.2354, 0.9447], ["La", 0.4049, 0.6305, 0.9177], ["N", 0.1416, 0.9467, 0.6961], ["O", 0.4006, 0.9137, 0.6626], ["O", 0.5396, 0.6292, 0.8018], ["N", 0.1182, 0.1281, 0.4353], ["O", 0.7977, 0.5304, 0.7382], ["O", 0.4907, 0.4032, 0.613], ["O", 0.1802, 0.9469, 0.6138], ["O", 0.6763, 0.4126, 0.5265], ["La", 0.4372, 0.0093, 0.8309], ["La", 0.0871, 0.552, 0.9535], ["O", 0.6363, 0.3014, 0.7893], ["La", 0.8506, 0.5808, 0.6734], ["La", 0.659, 0.6816, 0.7471], ["O", 0.4448, 0.4294, 0.8911], ["La", 0.8512, 0.5092, 0.8706], ["N", 0.8627, 0.9155, 0.9776], ["N", 0.0473, 0.5254, 0.468], ["O", 0.4213, 0.8385, 0.882], ["O", 0.9422, 0.8934, 0.7582], ["Hf", 0.1832, 0.4997, 0.6902], ["O", 0.8406, 0.7316, 0.8681], ["O", 0.2288, 0.5761, 0.6362], ["N", 0.9885, 0.1239, 0.6409], ["O", 0.348, 0.7679, 0.5895], ["N", 0.9065, 0.2542, 0.7226], ["La", 0.9499, 0.1463, 0.486], ["O", 0.0243, 0.4829, 0.8985], ["O", 0.0418, 0.9173, 0.8655], ["N", 0.3715, 0.8893, 0.4456], ["La", 0.7828, 0.0955, 0.6015], ["N", 0.2847, 0.1709, 0.618], ["O", 0.3268, 0.4031, 0.6989], ["La", 0.171, 0.5002, 0.8488], ["O", 0.2148, 0.6535, 0.8959], ["N", 0.592, 0.5872, 0.9728], ["La", 0.7763, 0.7617, 0.5808], ["O", 0.986, 0.7208, 0.6452], ["N", 0.7498, 0.0245, 0.7207], ["O", 0.4395, 0.7839, 0.9636], ["O", 0.4387, 0.1137, 0.8872], ["La", 0.3338, 0.2783, 0.9181], ["O", 0.2269, 0.6588, 0.7125], ["O", 0.1334, 0.4486, 0.7458], ["N", 0.7631, 0.2939, 0.6498], ["O", 0.2418, 0.6869, 0.4592], ["La", 0.6107, 0.9384, 0.6751], ["N", 0.2058, 0.762, 0.8182], ["O", 0.508, 0.1259, 0.7034], ["La", 0.2738, 0.4787, 0.4843], ["O", 0.4119, 0.5969, 0.5222], ["O", 0.3474, 0.2762, 0.5151], ["O", 0.7852, 0.9178, 0.6303], ["La", 0.6081, 0.6087, 0.4986], ["O", 0.7545, 0.7904, 0.7938], ["La", 0.0632, 0.9582, 0.5587], ["La", 0.0245, 0.0957, 0.7437], ["N", 0.4706, 0.4385, 0.4582], ["La", 0.2287, 0.7861, 0.6539], ["La", 0.0534, 0.5544, 0.5957], ["Hf", 0.7782, 0.9632, 0.7746], ["O", 0.0946, 0.2323, 0.7877], ["O", 0.8778, 0.0855, 0.8017], ["Hf", 0.1587, 0.0816, 0.6532], ["O", 0.2286, 0.1703, 0.7046], ["O", 0.9155, 0.6382, 0.5499], ["O", 0.4756, 0.804, 0.739], ["La", 0.3812, 0.5663, 0.5892], ["La", 0.274, 0.2984, 0.7599], ["N", 0.6098, 0.6267, 0.4304], ["La", 0.0172, 0.7414, 0.4696], ["La", 0.6924, 0.226, 0.7214], ["N", 0.6626, 0.1046, 0.9768], ["N", 0.7975, 0.736, 0.4699], ["O", 0.5855, 0.0666, 0.619], ["La", 0.2815, 0.0945, 0.4843], ["O", 0.044, 0.7679, 0.9499], ["N", 0.0229, 0.4478, 0.6621], ["La", 0.5286, 0.4433, 0.8267], ["La", 0.3328, 0.789, 0.5163], ["O", 0.2164, 0.4848, 0.5562], ["O", 0.8667, 0.1219, 0.8911], ["La", 0.8898, 0.4665, 0.5124], ["Hf", 0.6128, 0.4405, 0.9246], ["La", 0.4175, 0.261, 0.6578], ["O", 0.9019, 0.33, 0.8348], ["N", 0.2778, 0.4846, 0.9522], ["La", 0.4006, 0.9864, 0.5969], ["O", 0.9948, 0.5703, 0.8199], ["N", 0.1099, 0.1308, 0.5252], ["La", 0.504, 0.9688, 0.9342], ["O", 0.1228, 0.8073, 0.521], ["O", 0.3384, 0.1028, 0.7841], ["La", 0.3484, 0.6664, 0.7663], ["N", 0.6265, 0.7911, 0.5358], ["O", 0.754, 0.7616, 0.6945], ["N", 0.8817, 0.3493, 0.4469], ["N", 0.8468, 0.0104, 0.5393], ["La", 0.6369, 0.765, 0.8527], ["O", 0.9523, 0.9589, 0.4544], ["O", 0.6385, 0.0061, 0.8125], ["O", 0.5256, 0.0716, 0.466], ["La", 0.0376, 0.184, 0.8506], ["La", 0.3466, 0.9949, 0.7242], ["La", 0.8683, 0.9108, 0.9073], ["La", 0.542, 0.2824, 0.49], ["La", 0.9698, 0.7727, 0.8149], ["O", 0.1986, 0.3032, 0.8685], ["La", 0.7131, 0.9216, 0.4925], ["O", 0.7307, 0.5903, 0.6174], ["O", 0.9797, 0.3796, 0.5639], ["La", 0.9252, 0.8882, 0.6821], ["La", 0.9477, 0.4081, 0.7683], ["La", 0.7309, 0.1898, 0.8379], ["O", 0.2646, 0.009, 0.9483], ["Hf", 0.9352, 0.2843, 0.6652], ["O", 0.3204, 0.98, 0.5363], ["O", 0.6649, 0.9075, 0.9002], ["N", 0.7814, 0.4444, 0.9508], ["O", 0.0274, 0.255, 0.9546], ["La", 0.6808, 0.4082, 0.5983], ["O", 0.624, 0.5749, 0.8823], ["O", 0.6955, 0.3395, 0.8852], ["N", 0.274, 0.8407, 0.8192], ["La", 0.1841, 0.2767, 0.5662], ["O", 0.3391, 0.472, 0.8023], ["O", 0.532, 0.3002, 0.9536], ["La", 0.1981, 0.8577, 0.9012]]}, "structure_after_r2scan": {"lattice_angstrom": [[11.361, 0.0, 0.0], [0.0, 11.361, 0.0], [0.0, 0.0, 34.124]], "sites_fractional": [["Ge", 0.0297, 0.0135, 0.4099], ["Ge", 0.2204, 0.2468, 0.4136], ["Ge", 0.9758, 0.4562, 0.4244], ["Ge", 0.2801, 0.7723, 0.419], ["Ge", 0.4665, 0.9905, 0.4226], ["Ge", 0.7521, 0.2524, 0.4237], ["Ge", 0.5142, 0.5044, 0.4129], ["Ge", 0.727, 0.7203, 0.4203], ["Ge", 0.1124, 0.3774, 0.3714], ["Ge", 0.3688, 0.13, 0.3748], ["Ge", 0.1342, 0.8652, 0.3726], ["Ge", 0.3751, 0.6252, 0.3743], ["Ge", 0.6343, 0.3667, 0.3737], ["Ge", 0.8675, 0.1235, 0.3757], ["Ge", 0.6222, 0.8779, 0.3794], ["Ge", 0.876, 0.6138, 0.378], ["Ge", 0.992, 0.2449, 0.3329], ["Ge", 0.2518, 0.9998, 0.3327], ["Ge", 0.9968, 0.7433, 0.3344], ["Ge", 0.2471, 0.5023, 0.3333], ["Ge", 0.5009, 0.2489, 0.3335], ["Ge", 0.7458, 0.9975, 0.3343], ["Ge", 0.501, 0.7528, 0.3346], ["Ge", 0.7511, 0.4994, 0.3333], ["Ge", 0.125, 0.125, 0.2913], ["Ge", 0.375, 0.375, 0.2913], ["Ge", 0.125, 0.625, 0.2913], ["Ge", 0.375, 0.875, 0.2913], ["Ge", 0.625, 0.125, 0.2913], ["Ge", 0.875, 0.375, 0.2913], ["Ge", 0.625, 0.625, 0.2913], ["Ge", 0.875, 0.875, 0.2913], ["Ge", 0.0, 0.0, 0.2497], ["Ge", 0.25, 0.25, 0.2497], ["Ge", 0.0, 0.5, 0.2497], ["Ge", 0.25, 0.75, 0.2497], ["Ge", 0.5, 0.0, 0.2497], ["Ge", 0.75, 0.25, 0.2497], ["Ge", 0.5, 0.5, 0.2497], ["Ge", 0.75, 0.75, 0.2497], ["Ge", 0.125, 0.375, 0.2081], ["Ge", 0.375, 0.125, 0.2081], ["Ge", 0.125, 0.875, 0.2081], ["Ge", 0.375, 0.625, 0.2081], ["Ge", 0.625, 0.375, 0.2081], ["Ge", 0.875, 0.125, 0.2081], ["Ge", 0.625, 0.875, 0.2081], ["Ge", 0.875, 0.625, 0.2081], ["Ge", 0.0, 0.25, 0.1665], ["Ge", 0.25, 0.0, 0.1665], ["Ge", 0.0, 0.75, 0.1665], ["Ge", 0.25, 0.5, 0.1665], ["Ge", 0.5, 0.25, 0.1665], ["Ge", 0.75, 0.0, 0.1665], ["Ge", 0.5, 0.75, 0.1665], ["Ge", 0.75, 0.5, 0.1665], ["Ge", 0.125, 0.125, 0.1248], ["Ge", 0.375, 0.375, 0.1248], ["Ge", 0.125, 0.625, 0.1248], ["Ge", 0.375, 0.875, 0.1248], ["Ge", 0.625, 0.125, 0.1248], ["Ge", 0.875, 0.375, 0.1248], ["Ge", 0.625, 0.625, 0.1248], ["Ge", 0.875, 0.875, 0.1248], ["Ge", 0.0034, 0.999, 0.0842], ["Ge", 0.2561, 0.2496, 0.0837], ["Ge", 0.9953, 0.504, 0.0813], ["Ge", 0.2497, 0.7502, 0.0811], ["Ge", 0.4964, 0.9979, 0.0813], ["Ge", 0.7557, 0.2509, 0.0847], ["Ge", 0.5012, 0.4971, 0.0836], ["Ge", 0.7502, 0.7499, 0.0835], ["Ge", 0.1369, 0.3826, 0.0438], ["Ge", 0.3827, 0.1333, 0.0369], ["Ge", 0.1283, 0.8874, 0.0385], ["Ge", 0.3674, 0.6103, 0.0416], ["Ge", 0.6393, 0.3784, 0.0431], ["Ge", 0.8843, 0.1296, 0.044], ["Ge", 0.6209, 0.8654, 0.0417], ["Ge", 0.8743, 0.6409, 0.0366], ["Ge", 0.0533, 0.2195, 0.0058], ["Ge", 0.2136, 0.0541, 0.9985], ["Ge", 0.9686, 0.8103, 0.9959], ["Ge", 0.3049, 0.4376, 0.0003], ["Ge", 0.559, 0.2219, 0.0002], ["Ge", 0.7516, 0.001, 0.0078], ["Ge", 0.5123, 0.7123, 0.0012], ["Ge", 0.7274, 0.5256, 0.9965], ["La", 0.8094, 0.2442, 0.9465], ["La", 0.3757, 0.626, 0.9208], ["N", 0.1254, 0.949, 0.6959], ["O", 0.3881, 0.9183, 0.663], ["O", 0.5284, 0.6258, 0.8012], ["N", 0.1193, 0.1303, 0.4322], ["O", 0.7907, 0.536, 0.7386], ["O", 0.4871, 0.4124, 0.6143], ["O", 0.17, 0.9537, 0.6148], ["O", 0.6654, 0.4149, 0.5262], ["La", 0.4291, 0.0302, 0.8329], ["La", 0.0476, 0.5222, 0.9612], ["O", 0.6239, 0.3042, 0.7925], ["La", 0.8464, 0.5877, 0.6747], ["La", 0.6491, 0.6845, 0.7473], ["O", 0.4355, 0.4367, 0.8963], ["La", 0.8392, 0.5144, 0.8718], ["N", 0.8586, 0.9152, 0.9777], ["N", 0.0362, 0.5165, 0.4693], ["O", 0.3952, 0.8757, 0.8812], ["O", 0.9301, 0.897, 0.76], ["Hf", 0.1735, 0.4968, 0.6891], ["O", 0.8262, 0.7382, 0.8683], ["O", 0.2138, 0.5751, 0.6349], ["N", 0.98, 0.1316, 0.6395], ["O", 0.3344, 0.7677, 0.5903], ["N", 0.8988, 0.2555, 0.7232], ["La", 0.9358, 0.1327, 0.4839], ["O", 0.0132, 0.4957, 0.8997], ["O", 0.0368, 0.9231, 0.867], ["N", 0.3618, 0.8879, 0.4454], ["La", 0.7712, 0.1006, 0.6012], ["N", 0.2749, 0.176, 0.6188], ["O", 0.3216, 0.406, 0.6992], ["La", 0.1583, 0.4912, 0.8516], ["O", 0.2227, 0.6673, 0.8811], ["N", 0.5892, 0.5923, 0.9739], ["La", 0.7713, 0.7681, 0.5805], ["O", 0.9787, 0.7318, 0.6433], ["N", 0.7367, 0.0261, 0.7223], ["O", 0.4342, 0.7869, 0.962], ["O", 0.4458, 0.1354, 0.8886], ["La", 0.3272, 0.2777, 0.9218], ["O", 0.2166, 0.657, 0.7104], ["O", 0.1273, 0.4547, 0.7457], ["N", 0.7504, 0.2969, 0.6519], ["O", 0.217, 0.6955, 0.4598], ["La", 0.5976, 0.9476, 0.6749], ["N", 0.1994, 0.787, 0.8061], ["O", 0.4967, 0.1264, 0.7046], ["La", 0.26, 0.4805, 0.485], ["O", 0.3991, 0.6004, 0.5215], ["O", 0.3305, 0.2822, 0.5147], ["O", 0.7729, 0.9256, 0.63], ["La", 0.5988, 0.6127, 0.5002], ["O", 0.7397, 0.7954, 0.795], ["La", 0.0587, 0.9665, 0.5599], ["La", 0.0157, 0.0998, 0.746], ["N", 0.4579, 0.4383, 0.4575], ["La", 0.2105, 0.7865, 0.6533], ["La", 0.0369, 0.5624, 0.5942], ["Hf", 0.7664, 0.968, 0.7764], ["O", 0.0849, 0.2401, 0.7896], ["O", 0.8657, 0.0912, 0.8032], ["Hf", 0.1471, 0.0875, 0.6545], ["O", 0.2133, 0.1709, 0.7061], ["O", 0.8966, 0.6324, 0.5414], ["O", 0.4562, 0.7893, 0.7389], ["La", 0.3669, 0.5656, 0.5892], ["La", 0.2657, 0.2977, 0.7602], ["N", 0.6055, 0.623, 0.4306], ["La", 0.9913, 0.7307, 0.4794], ["La", 0.683, 0.2283, 0.7238], ["N", 0.6574, 0.1056, 0.9776], ["N", 0.776, 0.7538, 0.4694], ["O", 0.5683, 0.0782, 0.6187], ["La", 0.2662, 0.1021, 0.4857], ["O", 0.036, 0.7598, 0.9506], ["N", 0.0113, 0.4508, 0.6619], ["La", 0.5191, 0.4451, 0.8302], ["La", 0.3098, 0.7881, 0.5183], ["O", 0.1988, 0.4868, 0.5551], ["O", 0.8575, 0.1261, 0.8943], ["La", 0.879, 0.4464, 0.5129], ["Hf", 0.6042, 0.4539, 0.9269], ["La", 0.4168, 0.2604, 0.657], ["O", 0.8933, 0.3346, 0.8369], ["N", 0.2459, 0.4913, 0.952], ["La", 0.3838, 0.9886, 0.5974], ["O", 0.9862, 0.5755, 0.8198], ["N", 0.0904, 0.1448, 0.5238], ["La", 0.4933, 0.9768, 0.9348], ["O", 0.1039, 0.792, 0.5312], ["O", 0.3207, 0.1029, 0.7835], ["La", 0.34, 0.6423, 0.7626], ["N", 0.6128, 0.7933, 0.539], ["O", 0.742, 0.7637, 0.6939], ["N", 0.875, 0.3424, 0.4442], ["N", 0.8323, 0.0085, 0.5387], ["La", 0.6212, 0.7693, 0.853], ["O", 0.977, 0.9469, 0.4549], ["O", 0.6276, 0.0127, 0.8136], ["O", 0.508, 0.074, 0.4663], ["La", 0.0259, 0.181, 0.8521], ["La", 0.331, 0.9915, 0.725], ["La", 0.8544, 0.9135, 0.9084], ["La", 0.5265, 0.2863, 0.4906], ["La", 0.9546, 0.7742, 0.8161], ["O", 0.1874, 0.2938, 0.8738], ["La", 0.6828, 0.9271, 0.4952], ["O", 0.7414, 0.591, 0.6158], ["O", 0.9591, 0.3826, 0.5694], ["La", 0.9115, 0.8956, 0.6832], ["La", 0.9411, 0.4118, 0.7695], ["La", 0.7205, 0.1955, 0.841], ["O", 0.2564, 0.0265, 0.9481], ["Hf", 0.923, 0.2882, 0.6657], ["O", 0.2854, 0.9801, 0.5375], ["O", 0.6525, 0.912, 0.9004], ["N", 0.7815, 0.4574, 0.9505], ["O", 0.007, 0.2875, 0.9606], ["La", 0.6783, 0.4115, 0.5993], ["O", 0.6128, 0.582, 0.8825], ["O", 0.6855, 0.3517, 0.8862], ["N", 0.2671, 0.8542, 0.8146], ["La", 0.1643, 0.2812, 0.5685], ["O", 0.33, 0.4644, 0.804], ["O", 0.5376, 0.3052, 0.9551], ["La", 0.1841, 0.8587, 0.9055]]}, "definitions": "The barrier for holes is the channel's valence edge less the insulator's, and that for electrons is the insulator's conduction edge less the channel's. By our own rule, the glass's valence edge passes over one filled level for every 20 anions, which in oxides usually puts it 0.2 to 0.7 eV under the highest, and with nitrogen can put it further. Its conduction edge passes over up to as many empty levels that are spread over fewer than ten atoms.", "notes_on_the_results": {"why_null": "Most of this design's stacks have no gap, so charge can cross their interfaces and pin the line-up. The mean barriers are left null, as are those of each stack with no gap."}, "run_times": ["r²SCAN and HSE06 on the channel's crystal in our DFT code (8 atoms): 44 s on 16 vCPUs (Intel Xeon).", "melt, quench and vibrations of the glass with PET-MAD, 6 runs (94 atoms): 1,644 to 1,760 s each on 4 vCPUs (AMD EPYC).", "r²SCAN relaxation of the glass in our DFT code, 6 runs (94 atoms): 402 to 1,306 s each on 16 vCPUs (AMD EPYC, Intel Xeon).", "levels of the glass in our DFT code, once with HSE06 and twice with dielectric-dependent PBE0, 6 runs (94 atoms): 404 to 981 s each on 16 vCPUs (AMD EPYC, Intel Xeon).", "melt and quench of the insulator on the channel with PET-MAD, 10 runs (217 atoms): 721 to 1,176 s each on 16 vCPUs (AMD EPYC, Intel Xeon).", "r²SCAN relaxation of the stack in our DFT code, 10 runs (217 atoms): 550 to 1,629 s each on 16 vCPUs (AMD EPYC, Intel Xeon)."]}